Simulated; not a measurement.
{"formula": "Sn4Bi3", "space_group": "R-3m", "property": "relaxed structure and formation energy", "method": {"name": "r²SCAN+rVV10", "program": "our DFT code"}, "notes": ["A learned potential took the relaxation's first steps, and DFT finished it. No distortion of lower symmetry was looked for, except any that an order of spins or orbitals brings, so the crystal may be unstable against one.", "The hull is built from a list of measured and predicted phases of these elements, in the same method. Most of those were relaxed by a learned potential and then loosely by DFT, which in a few left the potential's cell as it was.", "Without spin–orbit coupling, which lowers free atoms of Tl, Pb, Bi and Po, the cohesive energy is too high.", "A label such as Sn1 counts that element's sites, in the structure's order.", "The formation energy is relative to grey Sn and rhombohedral Bi.", "Our list of phases has no other structure of this formula, so none was compared."], "structure": {"cell": {"a": 4.432, "c": 37.944}, "sites": [["Sn", "6c", 0, 0, 0.143], ["Sn", "6c", 0, 0, 0.2861], ["Bi", "3a", 0, 0, 0], ["Bi", "6c", 0, 0, 0.4311]], "relaxed_in": "r²SCAN+rVV10", "before_relaxation": {"source": "a calculated one from the Alexandria database", "space_group": "C2/m", "cell": {"a": 7.817, "b": 4.488, "c": 13.001, "beta": 100.54}, "sites": [["Sn", "4i", 0.1401, 0, 0.4287], ["Sn", "4i", 0.2879, 0, 0.8584], ["Bi", "2a", 0, 0, 0], ["Bi", "4i", 0.4319, 0, 0.2931]]}}, "values": {"formation_energy_eV_per_atom": 0.079, "energy_above_hull_meV_per_atom": 79, "cohesive_energy_eV_per_atom": 2.99, "band_gap_eV": 0.0, "states_at_fermi_level_per_eV_per_atom": null, "unenhanced_sommerfeld_coefficient_mJ_per_K2_per_mol_of_atoms": null, "density_g_per_cm3": 8.51, "volume_Å3_per_atom": 30.73, "magnetic_order": "none", "formation_energy_with_spin_orbit_eV_per_atom": 0.093, "band_gap_with_spin_orbit_eV": 0.0, "states_at_fermi_level_with_spin_orbit_per_eV_per_atom": 0.45, "dimensions_of_bonding": 3, "is_polar": false, "nearest_neighbours_Å": {"Sn–Bi": 3.08}, "neighbours": {"Sn1": "3 Bi at 3.08 Å and 3 Sn at 3.13 Å", "Sn2": "6 Bi (3 at 3.12 and 3 at 3.20 Å) [octahedron]", "Bi1": "6 Sn at 3.12 Å [octahedron]", "Bi2": "6 Sn (3 at 3.08 and 3 at 3.20 Å) [octahedron]"}, "lowest_mixture_of_other_formulas": [{"formula": "Sn", "share_of_atoms": 0.571}, {"formula": "Bi", "share_of_atoms": 0.429}], "energy_above_that_mixture_meV_per_atom": 79}, "notes_on_the_results": {"notes": ["The values with spin–orbit coupling rest on a further run, with no atom moved. All the others leave it out. In our tests on six compounds, our DFT code and VASP differed by 0.01 eV per atom on average in the coupling's effect on the formation energy. The coupling's change in the states at the Fermi level is only rough, above all near a band's edge, since its tetrahedra aren't corrected for the bands' curvature.", "The crystal's relaxation began in space group C2/m with 7 atoms in the primitive cell, and ended within 0.03 Å of the higher symmetry of space group R-3m.", "The relaxed crystal is itself among the listed phases, one built by analogy with a form of Sn₄As₃.", "No moments survive from a start with parallel spins.", "No value is given for the states at the Fermi level or the Sommerfeld coefficient, since the k-mesh may be too coarse for them."], "on_the_method": {"known_error": "On compounds with a large volume per atom in our tests, it missed measured formation enthalpies by 0.06 eV per atom and volumes by 1.7% on average. Its competing phases and elements may have used any of our builds. Put on one zero, their energies agreed within 0.13 meV per atom in nine of ten, but about one magnetic run in fifty ended in another state."}}, "run_times": {"relaxation_and_ground_state": ["The learned potential PET-MAD, first guess at the structure, which DFT may not use (7 atoms): 13 s on 4 vCPUs (AMD EPYC).", "Our DFT code, r²SCAN+rVV10 single point, 2 runs (7 atoms): 17 s (160 k-points, light settings) and 18 s (50 k-points, spin-polarised) on 4 vCPUs (Intel Xeon).", "Our DFT code, r²SCAN+rVV10 single point (7 atoms, 160 k-points, spin-polarised, light settings): 6 s on 16 vCPUs (Intel Xeon).", "Our DFT code, r²SCAN+rVV10 relaxation, 2 runs (7 atoms): 19 s (192 k-points, 8 steps) and 22 s (432 k-points, 7 steps) on 16 vCPUs (Intel Xeon).", "Our DFT code, r²SCAN+rVV10 single point with band energies (7 atoms, 338 k-points, bands at 111 k-points): 16 s on 16 vCPUs (Intel Xeon).", "Our DFT code, r²SCAN+rVV10 single point with density of states (7 atoms, 100 k-points, 800-point k-mesh for the density of states): 6 s on 16 vCPUs (Intel Xeon).", "Our DFT code, r²SCAN+rVV10+SOC single point with density of states (7 atoms, 100 k-points, 800-point k-mesh for the density of states): 18 s on 16 vCPUs (Intel Xeon).", "Together these used 26 vCPU-minutes."]}}